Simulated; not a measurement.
{"series": "Loss of NCO from La(NCO)Z2 as a radical, in the gas", "what_changes": "the ligand Z, which stays", "about": "These values are gathered from the members' own records, and the series may have further members that aren't given here. A pair of members is compared in the methods that have both. The methods disagree on it if two put it in opposite orders, each by more than any stated margin, and it's otherwise too close to tell if one is within that margin. Signs are counted likewise. A percentage is null where the mean size is within the margin. Agreement between methods doesn't show that they're right.", "quantities": [{"quantity": "the reaction's enthalpy at 298 K, in kJ/mol", "methods_and_checks": ["Single points, in Gaussian bases, on PBE0-D3(BJ) structures, with shared vibrational and spin–orbit terms. CCSD(T) is in a triple-zeta basis, with MP2's correction to quadruple zeta. A member may never have been made. The check that follows covers only the members that are marked as within it. On 30 measured transition metals' bond enthalpies (nearly all to F, Cl or methyl, and none of them to Zr or Hf), ωB97M-V is off by a mean of 18 kJ/mol (4.8%), and passes the marks that were set beforehand."], "members": [{"member": "LaCp2(NCO) (Z = Cp)", "note": "CCSD(T) is unsure for LaCp2, whose T1 diagnostic is 0.070.", "ωB97M-V": 519.4, "PBE0-D3(BJ)": 501.3, "r²SCAN-D4": 493.9, "ωB97M(2)": 513.9, "CCSD(T)": 517.2}, {"member": "LaCl2(NCO) (Z = Cl)", "ωB97M-V": 515.4, "PBE0-D3(BJ)": 503.2, "r²SCAN-D4": 497.3, "ωB97M(2)": 510.5, "CCSD(T)": 505.6}, {"member": "La(NCO)3 (Z = NCO, isocyanato)", "ωB97M-V": 511.4, "PBE0-D3(BJ)": 499.5, "r²SCAN-D4": 492.8, "ωB97M(2)": 505.7, "CCSD(T)": 502.6}], "agreement": {"margin": 4.0, "all methods": {"on_each_member's_sign": {"agree": 3, "disagree": 0}, "on_each_pair's_order": {"agree": 0, "disagree": 0, "too_close_to_tell": 3}}, "PBE0-D3(BJ) against ωB97M-V": {"on_each_member's_sign": {"agree": 3, "disagree": 0}, "on_each_pair's_order": {"agree": 0, "disagree": 0, "too_close_to_tell": 3}, "mean_difference": -14.1, "mean_absolute_difference_as_percent_of_the_mean_size": 2.7, "mean_absolute_difference_in_changes_between_members_as_percent_of_their_mean_size": 77.5}, "r²SCAN-D4 against ωB97M-V": {"on_each_member's_sign": {"agree": 3, "disagree": 0}, "on_each_pair's_order": {"agree": 0, "disagree": 0, "too_close_to_tell": 3}, "mean_difference": -20.7, "mean_absolute_difference_as_percent_of_the_mean_size": 4.0, "mean_absolute_difference_in_changes_between_members_as_percent_of_their_mean_size": 92.5}, "ωB97M(2) against ωB97M-V": {"on_each_member's_sign": {"agree": 3, "disagree": 0}, "on_each_pair's_order": {"agree": 1, "disagree": 0, "too_close_to_tell": 2}, "mean_difference": -5.37, "mean_absolute_difference_as_percent_of_the_mean_size": 1.0, "mean_absolute_difference_in_changes_between_members_as_percent_of_their_mean_size": 10.0}, "CCSD(T) against ωB97M-V": {"on_each_member's_sign": {"agree": 3, "disagree": 0}, "on_each_pair's_order": {"agree": 1, "disagree": 0, "too_close_to_tell": 2}, "mean_difference": -6.93, "mean_absolute_difference_as_percent_of_the_mean_size": 1.3, "mean_absolute_difference_in_changes_between_members_as_percent_of_their_mean_size": 95.0}}}, {"quantity": "the length of the bond that breaks, in Å", "methods_and_checks": ["Relaxed in PBE0-D3(BJ), in the DFT code. On 33 measured gas-phase bond lengths, PBE0-D3(BJ) is off by a mean of 0.009 Å (0.5%), and passes the marks that were set beforehand."], "members": [{"member": "LaCp2(NCO) (Z = Cp)", "PBE0-D3(BJ)": 2.331}, {"member": "LaCl2(NCO) (Z = Cl)", "PBE0-D3(BJ)": 2.258}, {"member": "La(NCO)3 (Z = NCO, isocyanato)", "PBE0-D3(BJ)": 2.271}]}]}